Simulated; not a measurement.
{"formula": "KNa5Br6", "space_group": "C2/m", "property": "band gap", "method": {"name": "HSE06, without phonons or spin–orbit coupling, but for the values that name the coupling", "program": "dft"}, "notes": ["The change that spin–orbit coupling makes to the gap is from HSE06 made self-consistent with it."], "structure": {"cell": {"a": 7.376, "b": 12.77, "c": 7.364, "beta": 109.56}, "sites": [["K", "2a", 0, 0, 0], ["Na", "2d", 0, 0.5, 0.5], ["Na", "4g", 0, 0.3326, 0], ["Na", "4h", 0, 0.1639, 0.5], ["Br", "4i", 0.2616, 0, 0.7388], ["Br", "8j", 0.2385, 0.3251, 0.7427]], "relaxed_in": "r²SCAN+rVV10", "starting_structure": "a calculated one from the Alexandria database"}, "values": {"band_gap_eV": 5.43, "gap_type": "direct", "valence_top_at": "Γ", "conduction_bottom_at": "Γ", "least_direct_gap_eV": 5.43, "band_gap_with_spin_orbit_eV": 5.26, "least_direct_gap_with_spin_orbit_eV": 5.26}, "ground_state": {"method": "r²SCAN+rVV10", "program": "dft", "energy_above_hull_meV_per_atom": 13, "band_gap_eV": 4.9, "magnetic_order": "none"}, "notes_on_the_results": {"on_the_method": {"known_error": "In our tests on ten ionic halides to which it gave 4 to 6 eV, HSE06 was 1.1 to 2.6 eV narrower than the measured band gap."}}, "run_times": {"this_property": ["HSE06 single point with band energies, 2 runs (12 atoms): 16 s (3×3×3 k-mesh, bands at 5 k-points) and 24 s (18 k-points, bands at 4 k-points) on 16 vCPUs (Intel Xeon).", "r²SCAN+SOC single point with band energies (12 atoms, 3×3×3 k-mesh, with a search for the band edges over many further k-points): 12 s on 16 vCPUs (Intel Xeon).", "HSE06+SOC single point (12 atoms, 18 k-points): 26 s on 16 vCPUs (AMD EPYC).", "r²SCAN single point, 2 runs (12 atoms): 10 s (3×3×3 k-mesh) and 14 s (5×5×5 k-mesh) on 4 vCPUs (Intel Xeon).", "r²SCAN single point with band energies (12 atoms, 3×3×3 k-mesh, bands at 83 k-points): 4 s on 16 vCPUs (AMD EPYC).", "r²SCAN single point with band energies (12 atoms, 3×3×3 k-mesh, bands at 5 k-points): 10 s on 4 vCPUs (Intel Xeon).", "Together these used 24 vCPU-minutes."]}}